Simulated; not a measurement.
{"formula": "MgScO(BO3)", "space_group": "Pnma", "property": "Seebeck coefficient against doping and temperature", "of": {"carriers": "holes"}, "method": {"name": "Boltzmann equation at a constant relaxation time, on r²SCAN's bands with spin–orbit coupling", "program": "The DFT code and BoltzTraP2 26.3.1", "known_error": "In our only tests with gaps over 1 eV in r²SCAN, on three oxides and TiCoSb, whose gaps reach 2.2 eV, it fell short of all 14 measured coefficients, typically by a third. Our checks add no k-points between the lines that a note describes, so a value can occasionally be off by several times what they show, above all where many bands cross near an edge, as in a supercell."}, "notes": ["Each mass is that of one parabolic band with as many holes and the same conductivity or Seebeck coefficient.", "The values without an axis are for grains of all orientations side by side.", "While one sign of carrier conducts, the coefficient depends on how the relaxation time changes with energy, and not on its length. The second set of values has scattering in proportion to the density of states, which in doped crystals missed measurements by more, nearly always falling short, and sometimes had the wrong sign.", "Doping only moves the Fermi level in the static crystal's bands, which is crude at 10²¹ per cm³. Phonon drag and polarons are left out, and whether the crystal can be so doped or so heated isn't calculated.", "The remaining notes are on the crystal's structure and ground state.", "The gap in r²SCAN is typically 20 to 30% too narrow, by our tests."], "caution": "Some of these results are doubtful; see the notes after them.", "values": {"net_doping_per_cm3": [1e+18, 1e+19, 1e+20, 1e+21], "seebeck_coefficient_microvolt_per_K": {"300 K": [701, 502, 305, 118], "600 K": [778, 580, 382, 189], "900 K": [821, 623, 425, 228]}, "seebeck_coefficient_with_scattering_by_density_of_states_microvolt_per_K": {"300 K": [663, 465, 268, 74], "600 K": [732, 534, 335, 138], "900 K": [778, 579, 381, 184]}, "seebeck_coefficient_by_axis_microvolt_per_K": {"a": {"300 K": [722, 524, 330, 169], "600 K": [824, 625, 428, 235], "900 K": [853, 654, 456, 258]}, "b": {"300 K": [701, 503, 306, 119], "600 K": [783, 584, 387, 195], "900 K": [830, 631, 433, 238]}, "c": {"300 K": [697, 499, 301, 108], "600 K": [765, 567, 369, 173], "900 K": [805, 606, 408, 211]}}, "conductivity_over_relaxation_time_1e18_per_ohm_m_s": {"300 K": [0.0074, 0.074, 0.73, 6.2], "600 K": [0.0046, 0.046, 0.46, 4.0], "900 K": [0.0031, 0.031, 0.31, 2.8]}, "conductivity_over_relaxation_time_by_axis_1e18_per_ohm_m_s": {"a": {"300 K": [0.0018, 0.018, 0.17, 1.7], "600 K": [0.0015, 0.015, 0.15, 1.5], "900 K": [0.0012, 0.012, 0.12, 1.2]}, "b": {"300 K": [0.0087, 0.087, 0.86, 7.3], "600 K": [0.0055, 0.055, 0.54, 4.8], "900 K": [0.0038, 0.038, 0.38, 3.5]}, "c": {"300 K": [0.012, 0.12, 1.2, 9.7], "600 K": [0.0069, 0.069, 0.68, 5.8], "900 K": [0.0043, 0.043, 0.43, 3.8]}}, "fermi_level_below_the_valence_band_top_eV": {"300 K": [-0.15, -0.09, -0.03, 0.05], "600 K": [-0.37, -0.25, -0.13, 0.0], "900 K": [-0.61, -0.43, -0.25, -0.06]}, "conductivity_mass_in_electron_masses": {"300 K": [3.8, 3.8, 3.8, 4.5], "600 K": [6.1, 6.1, 6.2, 7.0], "900 K": [9.0, 9.0, 9.1, 9.9]}, "seebeck_mass_in_electron_masses": {"300 K": [5.0, 5.0, 4.9, 4.4], "600 K": [4.5, 4.5, 4.5, 4.4], "900 K": [4.2, 4.2, 4.2, 4.1]}, "highest_power_factor_over_relaxation_time_1e10_W_per_m_K2_s": {"300 K": 10, "600 K": 14, "900 K": 15}, "doping_at_that_power_factor_per_cm3": {"300 K": 5e+20, "600 K": 1e+21, "900 K": 1e+21}, "seebeck_coefficient_at_that_power_factor_microvolt_per_K": {"300 K": 174, "600 K": 189, "900 K": 228}, "gap_of_these_bands_eV": 5.1}, "structure": {"cell": {"a": 9.483, "b": 3.23, "c": 9.336}, "sites": [["Mg", "4c", 0.0961, 0.25, 0.1889], ["Sc", "4c", 0.112, 0.25, 0.5887], ["B", "4c", 0.1785, 0.25, 0.8759], ["O", "4c", 0.0139, 0.25, 0.3878], ["O", "4c", 0.0367, 0.25, 0.8502], ["O", "4c", 0.234, 0.25, 0.0129], ["O", "4c", 0.2655, 0.25, 0.756]], "relaxed_in": "r²SCAN", "starting_structure": "a calculated one from the Open Quantum Materials Database"}, "ground_state": {"method": "r²SCAN", "program": "dft", "energy_above_hull_meV_per_atom": 0, "magnetic_order": "none"}, "notes_on_the_results": {"notes": ["The bands have a gap of 5.10 eV, against a gap of 5.10 eV without spin–orbit coupling.", "Within 0.3 eV of their top, the valence bands have maxima at the zone-boundary point k = (0.5, 0, 0) (one valley, shared by 2 bands), at Γ (one valley, 0.13 eV lower), at the zone-boundary point k = (0.5, 0, 0.5) (one valley, 0.20 eV lower), at a point near k = (0.1, 0.17, 0) (2 valleys, 0.26 eV lower) and further off at other points. Here k is in the reciprocal axes of the conventional cell. Valleys with a barrier of under 15 meV between them count as one. Where two bands cross, the interpolation can make the crossing look like a valley.", "The sums count the calculated bands' states within 1.2 eV of the band edges, with BoltzTraP2's limit on the Fermi function's argument (fd._FD_XMAX) set to 60. For the second set, our script finds the mean squared velocity at each energy in bins of 0.005 meV, on up to eight randomly shifted k-meshes.", "BoltzTraP2 interpolated the bands from 196 k-points that symmetry leaves distinct, and misses further points near the edges by about 1 meV. The crystal's lattice planes lie up to 9.5 Å apart, so each k-point near a band edge was put on a line of 12 across the zone, at right angles to those planes. As a check, the sums were repeated with lines of half as many, and with a Fourier series that is smoother from one line to the next, each time with other random shifts. That changes the given tables of Seebeck coefficients and conductivities by 2% or less, with a coefficient's size taken as at least 86 μV/K and at most 500.", "The highest power factor is sought among the dopings of 10¹⁷ to 10²¹ per cm³ that give the coefficient the carriers' own sign, and leave the Fermi level within 0.5 eV of the gap. At 600 and 900 K it is still rising at one of those limits.", "The remaining notes are on the crystal's structure and ground state.", "Learned potentials relaxed some other structures of this formula and put them higher, and DFT didn't calculate them, so one may still be lower."]}, "run_times": {"this_property": ["r²SCAN+SOC single point with band energies, 2 runs (28 atoms, 32 k-points): 27 s (bands at 61 k-points) and 37 s (bands at 36 k-points) on 16 vCPUs (AMD EPYC).", "r²SCAN+SOC single point with band energies (28 atoms, 32 k-points, bands at 129 k-points): 53 s on 16 vCPUs (Intel Xeon).", "BoltzTraP2, band interpolation and Boltzmann transport, 3 runs (28 atoms, 25 bands): from 32 s (107 irreducible k-points) to 40 s (196 irreducible k-points) on 4 vCPUs (AMD EPYC), summing to 1.9 min.", "BoltzTraP2, band interpolation and search for valleys (28 atoms, 25 bands, 73 irreducible k-points): 2 s on 4 vCPUs (Intel Xeon).", "Together these used 39 vCPU-minutes."]}}